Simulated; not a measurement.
{"series": "CoH(tmeda)Cl* → Co(tmeda)Cl* + H* (tmeda is tetramethylethylenediamine, C6H16N2), on the clean faces of conductors", "what_changes": "the face", "about": "These values are gathered from the members' own records, and the series may have further members that aren't given here. A pair of members is compared in the methods that have both. The methods disagree on it if two put it in opposite orders, each by more than any stated margin, and it's otherwise too close to tell if one is within that margin. Signs are counted likewise. A percentage is null where the mean size is within the margin. Agreement between methods doesn't show that they're right.", "quantities": [{"quantity": "the reaction's energy, in eV", "methods_and_checks": ["Plane-wave PAW DFT. rev-vdW-DF2 made the structures and vibrations, from starts that learned potentials proposed, and r²SCAN+rVV10, optB88-vdW and RPBE are single points on those structures. optB88-vdW is close kin to rev-vdW-DF2, so their agreement shows little, and RPBE has no dispersion, so it binds large fragments too weakly. A star marks what is adsorbed. Each fragment is alone in its cell on a clean face, where a film that grows is crowded and rough. Energies are electronic, with no zero-point energy unless they say so. Against 9 binding energies of H, O and small molecules on Ru, Rh and Ir, derived from measurements, the mean absolute error was 0.33 eV (29% of the mean size) in rev-vdW-DF2, 0.49 (43%) in r²SCAN+rVV10, 0.33 (29%) in optB88-vdW and 0.29 (25%) in RPBE. In rev-vdW-DF2, all of them were too strong. RPBE's error is mostly that of NH₃ and two alkanes, which it binds too weakly or not at all. In rev-vdW-DF2, 7 differences between them of over 0.2 eV (0.61 on average) were 25% off, and 100% had the right sign. So rev-vdW-DF2 missed our pass mark (0.2 eV and 25%, with differences under 50% off and 85% right in sign). Trends between faces are barely tested. No measured case had a halogen, a precursor or a large ligand, or was on Mo or a compound. In all 26 whole reactions that were checked against tabulated enthalpies (of metal halides, carbonyls and RuO₄), all four methods put the way from the gaseous precursor to the film too far uphill, by a mean 1.6 to 1.9 eV a molecule (47% to 57% of the mean size). Their spread doesn't show this error, and how it's shared among the steps is unknown."], "members": [{"member": "Co(0001)", "note": "Co(tmeda)Cl* has a pose 0.29 eV lower in rev-vdW-DF2 that counts as broken, though its Co–Cl distance is only 2.90 Å, so its energy depends on where a bond is taken to end.", "rev-vdW-DF2": 0.09, "r²SCAN+rVV10": 0.11, "optB88-vdW": 0.08, "RPBE": 0.18}, {"member": "CoAl(110)", "note": "CoH(tmeda)Cl* has a moment, but r²SCAN+rVV10 would make the whole slab a magnet. So that method ran without spin, and its energy includes rev-vdW-DF2's change with spin, of -0.41 eV. CoH(tmeda)Cl* had the program's warning on its electronic state: unconfirmed state. Co(tmeda)Cl* has a moment, but r²SCAN+rVV10 would make the whole slab a magnet. So that method ran without spin, and its energy includes rev-vdW-DF2's change with spin, of -0.22 eV.", "rev-vdW-DF2": 0.0, "optB88-vdW": 0.0, "RPBE": 0.01}]}, {"quantity": "the barrier, as the rise from the reactants to the highest of them, the top and the products, in eV", "methods_and_checks": ["Plane-wave PAW DFT. rev-vdW-DF2 made the structures and vibrations, from starts that learned potentials proposed, and r²SCAN+rVV10, optB88-vdW and RPBE are single points on those structures. optB88-vdW is close kin to rev-vdW-DF2, so their agreement shows little, and RPBE has no dispersion, so it binds large fragments too weakly. A star marks what is adsorbed. Each fragment is alone in its cell on a clean face, where a film that grows is crowded and rough. Energies are electronic, with no zero-point energy unless they say so. Against 15 barriers of small molecules on Ru, Rh, Ir and NiAl, derived from measurements (three are those of functionals that match molecular beams, one of them RPBE), the mean absolute error was 0.41 eV (46% of the mean size) in rev-vdW-DF2, 0.50 (55%) in r²SCAN+rVV10, 0.35 (39%) in optB88-vdW and 0.16 (18%) in RPBE. On average rev-vdW-DF2 put the 7 from the gas 0.56 eV (77%) too low, the 5 splittings on the surface 0.29 eV (31%) too low and the 3 recombinations 0.28 eV (22%) too high. In rev-vdW-DF2, 29 differences between them of over 0.2 eV (0.87 on average) were 58% off, and 86% had the right sign. So rev-vdW-DF2 missed our pass mark (0.2 eV and 25%, with differences under 50% off and 85% right in sign). RPBE met it. Trends between faces are barely tested. No measured case had a halogen, a precursor or a large ligand, or was on Mo or a silicide. In all 26 whole reactions that were checked against tabulated enthalpies (of metal halides, carbonyls and RuO₄), all four methods put the way from the gaseous precursor to the film too far uphill, by a mean 1.6 to 1.9 eV a molecule (47% to 57% of the mean size). Their spread doesn't show this error, and how it's shared among the steps is unknown."], "members": [{"member": "Co(0001)", "note": "On the lowest proposed path DFT couldn't converge this step's saddle, so the barrier is only an estimate, which may be too high or too low. Co(tmeda)Cl* has a pose 0.29 eV lower in rev-vdW-DF2 that counts as broken, though its Co–Cl distance is only 2.90 Å, so its energy depends on where a bond is taken to end.", "rev-vdW-DF2": 0.42, "r²SCAN+rVV10": 0.51, "optB88-vdW": 0.42, "RPBE": 0.66}, {"member": "CoAl(110)", "note": "CoH(tmeda)Cl* has a moment, but r²SCAN+rVV10 would make the whole slab a magnet. So that method ran without spin, and its energy includes rev-vdW-DF2's change with spin, of -0.41 eV. CoH(tmeda)Cl* had the program's warning on its electronic state: unconfirmed state. Co(tmeda)Cl* has a moment, but r²SCAN+rVV10 would make the whole slab a magnet. So that method ran without spin, and its energy includes rev-vdW-DF2's change with spin, of -0.22 eV. The top has a moment, but r²SCAN+rVV10 would make the whole slab a magnet. So that method ran without spin, and its energy includes rev-vdW-DF2's change with spin, of -0.24 eV. ", "rev-vdW-DF2": 0.3, "optB88-vdW": 0.27, "RPBE": 0.32}]}]}